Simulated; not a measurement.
{"formula": "TiNbVAl", "space_group": "F-43m", "property": "orbital make-up of the electronic states", "method": {"name": "r²SCAN, with Löwdin's projections of the states", "program": "our DFT code", "known_error": "In our tests on 61 crystals, our DFT code and VASP agreed within 0.05 eV on a centre and 1 point on a share nine times in ten, but another choice of orbitals often changes a share by 10 to 60% of itself, and typically moves a centre by 0.1 eV, or by 0.3 for an early metal's d and 0.7 for a metal's p."}, "notes": ["Our DFT code projects the states on free atoms' orbitals, made orthogonal by Löwdin's method, and our own script averages over energy, so counts and shares are approximate.", "A shell's centre is the mean energy of the middle 80% of its filled states, over all its element's atoms, and its marks are the means around their 10% and 90% points. Its count includes its share of the bonds, so a formally empty shell has one too.", "Energies are from the Fermi level, and states are counted down to −17 eV. A shell may have gaps between its marks, so its centre is a mean and needn't be a level. Weight in a distant band can pull a mark far out, and the centre too.", "Densities of states are of both spins, and are converged to about 5%, except beside narrow peaks and in dips. Those at the Fermi level are averaged over about 0.1 eV, so beside a steep edge they take in its tail.", "The rest of the states lies in shells that aren't named, such as most elements' outer s, or in no orbital, as between the atoms. Most metals' empty p shells aren't projected on, so their neighbours' counts and shares take in part of that weight.", "The remaining notes are on the crystal's structure and ground state.", "r²SCAN can give a metal moments that are too large, or that the real one lacks, and can choose the wrong order."], "values": {"filled_shells": {"Ti 3d": {"electrons_per_atom": 2.8, "centre_eV": -1.44, "lower_mark_eV": -3.4, "upper_mark_eV": -0.4}, "Nb 4d": {"electrons_per_atom": 4.5, "centre_eV": -1.59, "lower_mark_eV": -3.7, "upper_mark_eV": -0.6}, "V 3d": {"electrons_per_atom": 3.8, "centre_eV": -1.3, "lower_mark_eV": -2.9, "upper_mark_eV": -0.4}, "Al 3p": {"electrons_per_atom": 2.6, "centre_eV": -2.34, "lower_mark_eV": -4.1, "upper_mark_eV": -0.6}}, "states_at_the_fermi_level_per_eV_per_atom": 0.33, "mean_states_per_eV_per_atom_in_ranges_from_the_fermi_level": {"−1.5 to 0 eV": 1.33, "−0.3 to 0 eV": 0.46, "0 to 0.3 eV": 0.37, "0 to 1.5 eV": 0.69}, "shares_at_the_fermi_level_percent": {"Ti 3d": 48, "Nb 4d": 17, "V 3d": 16, "Al 3p": 10, "the rest": 9}, "states_at_the_fermi_level_per_eV_per_atom_of_its_element": {"Ti 3d": 0.62, "Nb 4d": 0.22, "V 3d": 0.21, "Al 3p": 0.13}}, "structure": {"cell": {"a": 6.383}, "sites": [["Ti", "4a", 0, 0, 0], ["Nb", "4c", 0.25, 0.25, 0.25], ["V", "4b", 0.5, 0.5, 0.5], ["Al", "4d", 0.75, 0.75, 0.75]], "relaxed_in": "r²SCAN", "starting_structure": "a calculated one from the Alexandria database"}, "ground_state": {"method": "r²SCAN", "program": "our DFT code", "energy_above_hull_meV_per_atom": 34, "magnetic_order": "ferrimagnetic"}, "notes_on_the_results": {"notes": ["Within 1.5 eV of the Fermi level the density of states, per eV and atom and averaged over about 0.1 eV, is highest (2.01) at −1.05 eV. It stays above half of that from −1.53 to −0.33 eV, which reaches beyond those 1.5 eV. Within 1.5 eV of the Fermi level it is lowest (0.14) at +0.65 eV."]}, "run_times": {"this_property": ["Our DFT code, r²SCAN single point with density of states (4 atoms, 10×10×10 k-mesh, 18×18×18 k-mesh for the density of states, spin-polarised): 39 s on 4 vCPUs (AMD EPYC)."]}}